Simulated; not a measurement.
{"step": "N(CH3)2* → CH3NCH2* + H*", "face": "W(110)", "about": "Part of a network of reactions for the thermal atomic layer deposition of W on itself. The slab was cut from the crystal at rev-vdW-DF2's lattice (a = 3.172 Å), and is 6.7 Å thick, with its lowest 50% of atoms held. In rev-vdW-DF2's tests of this slab with Cl, CO and an adatom, a finer k-mesh than the energies' moved an energy of adsorption by up to 0.04 eV (2.1%), a wider cell (where the site was the same) by 0.010 eV (0.5%), and more held layers by 0.02 eV (0.8%), where the percentages are of those energies' mean size.", "method": "Plane-wave PAW DFT in our DFT code. rev-vdW-DF2 made the structures and vibrations, from starts that learned potentials proposed, and r²SCAN+rVV10, optB88-vdW and RPBE are single points on those structures. optB88-vdW is close kin to rev-vdW-DF2, so their agreement shows little, and RPBE has no dispersion, so it binds large fragments too weakly. A star marks what is adsorbed. Each fragment is alone in its cell on a clean face, where a film that grows is crowded and rough. Energies are electronic, with no zero-point energy unless they say so. The slab is W64, with its lowest 32 atoms held, in a cell of 1.14 nm² by 22.5 Å, with a dipole correction. Its k-mesh is 3×3 for structures and 3×3 for energies, which are extrapolated from a Gaussian smearing of 0.2 eV. Each energy had a search for lower electronic states. rev-vdW-DF2's also tested for a magnet, and the other methods have spin only where it found one. Wavenumbers are with the slab held still, so by the reduced mass the stretch of a bond to one of its atoms is too low, by up to about half where that atom is much the lighter. Reactants and products are each at their lowest found, and apart, from runs that aren't among those timed here. Atoms count as bonded within 1.22 times the sum of their covalent radii plus 0.1 Å, and hollows of different stacking aren't told apart.", "search": "The learned potential PET-MAD began 18 scans and 40 guesses with the bonds half made, and refined the lowest, which it also tried at 24 other places. Another learned potential climbed from 32 copies of the lowest tops. DFT tried 3 of the lowest paths, and a lower one may exist. Moves between sites and conformers are taken to be faster than the step. One calculator jumped between all these structures, which is the likely cause of any warning on its trajectory's energy.", "known_errors": ["Against 15 barriers of small molecules on Ru, Rh, Ir and NiAl, derived from measurements (three are those of functionals that match molecular beams, one of them RPBE), the mean absolute error was 0.41 eV (46% of the mean size) in rev-vdW-DF2, 0.50 (55%) in r²SCAN+rVV10, 0.35 (39%) in optB88-vdW and 0.16 (18%) in RPBE. On average rev-vdW-DF2 put the 7 from the gas 0.56 eV (77%) too low, the 5 splittings on the surface 0.29 eV (31%) too low and the 3 recombinations 0.28 eV (22%) too high. In rev-vdW-DF2, 29 differences between them of over 0.2 eV (0.87 on average) were 58% off, and 86% had the right sign. So rev-vdW-DF2 missed our pass mark (0.2 eV and 25%, with differences under 50% off and 85% right in sign). RPBE met it. Trends between faces are barely tested. No measured case had a halogen, a precursor or a large ligand, or was on Mo or a silicide.", "A random 162 steps were searched again on PET-MAD alone, about three times as hard and from another seed. In rev-vdW-DF2 its top was over 0.1 eV lower (about 14% of a typical barrier) in 24, and that much higher in 11. Only 10 of the lower ones were converged saddles that lead to the products, and those were at most 0.5 eV lower.", "As a test of the program alone, VASP made r²SCAN+rVV10 single points on the same structures for 1099 steps of smaller fragments without spin. Its barriers differed from our DFT code's by a mean 0.004 eV (0.6% of their mean size), and by at most 0.03."], "outcome": "The top is a saddle that was converged on DFT's forces, with a negative curvature along its mode. DFT relaxations from its two sides gave the structures before and after it. Those could stop at 0.05 eV/Å, so either may be a shelf and no true minimum.", "top_above_the_reactants_eV": {"rev-vdW-DF2": 0.49, "r²SCAN+rVV10": 0.49, "optB88-vdW": 0.57, "RPBE": 0.54, "range": "0.08 eV, 15% of their mean size (0.08 eV without RPBE)"}, "reaction_energy_eV": {"rev-vdW-DF2": -0.93, "r²SCAN+rVV10": -1.16, "optB88-vdW": -0.8, "RPBE": -0.86, "range": "0.36 eV, 38% of their mean size (0.36 eV without RPBE)", "signs": "agree"}, "rates": {"about": "By transition-state theory, at kT/h over the highest in free energy of the top and the two sides, with no tunnelling, diffusion or count of equivalent paths. Where two fragments meet, a constant is per site, and is to be multiplied by both coverages. The adsorbate's atoms vibrate harmonically on a rigid slab, with imaginary modes and those under 50 cm⁻¹ raised to that, which understates the entropy of what is loosely bound.", "°C": [200, 300, 400], "forward": {"rev-vdW-DF2_zero_point_change_to_the_top_eV": -0.14, "rev-vdW-DF2_prefactor_over_the_top_at_300_°C_per_s": "2.9e+12", "log10_rate_constant_per_s": {"rev-vdW-DF2": [8.7, 9.4, 9.9], "r²SCAN+rVV10": [8.6, 9.3, 9.8], "optB88-vdW": [7.8, 8.7, 9.3], "RPBE": [8.1, 8.9, 9.5], "range": [0.9, 0.7, 0.6], "range_without_RPBE": [0.9, 0.7, 0.6]}}, "backward": {"rev-vdW-DF2_zero_point_change_to_the_top_eV": 0.02, "rev-vdW-DF2_prefactor_over_the_top_at_300_°C_per_s": "1.1e+13", "log10_rate_constant_per_s": {"rev-vdW-DF2": [-2.3, 0.4, 2.3], "r²SCAN+rVV10": [-4.8, -1.6, 0.6], "optB88-vdW": [-1.8, 0.9, 2.7], "RPBE": [-2.1, 0.6, 2.4], "range": [3.0, 2.5, 2.1], "range_without_RPBE": [3.0, 2.5, 2.1]}}}, "in_rev-vdW-DF2": {"apart": {"N(CH3)2*": "N to 2 W", "CH3NCH2*": "C to 3 W; H to 1 W; N to 2 W", "H*": "H to 3 W"}, "along_the_path": {"before": {"eV_against_the_top_on_the_structures_mesh": -0.49, "parting_C1–H3_Å": 1.11, "bonded": "N to 2 W"}, "top": {"eV_against_the_top_on_the_structures_mesh": 0.0, "parting_C1–H3_Å": 1.47, "bonded": "C to 1 W; H to 1 W; N to 2 W"}, "after": {"eV_against_the_top_on_the_structures_mesh": -1.29, "parting_C1–H3_Å": 3.15, "bonded": "C to 2 W; H to 3 W; N to 2 W"}}, "at_the_top": {"bonds_to_the_slab_Å": {"C1–W(s)": [2.39], "H3–W(s)": [1.83], "N5–W(s)": [2.17, 2.23]}, "own_bonds_Å": {"C1–H2": 1.1, "C1–H4": 1.11, "C1–N5": 1.47, "N5–C6": 1.48, "C6–H7": 1.1, "C6–H8": 1.1, "C6–H9": 1.1}, "bader_charge_e": -0.78, "bader_charges_e": {"C1": 0.09, "H2": 0.03, "H3": -0.12, "H4": 0.03, "N5": -1.12, "C6": 0.3, "H7": 0.01, "H8": -0.0, "H9": 0.01}, "work_function_eV": {"clean": 5.02, "with_it": 4.44}, "d_band_centre_of_the_bonded_atoms_when_clean_eV": 0.0, "largest_move_of_a_slab_atom_Å": 0.1, "wavenumbers_cm-1": "1078i 130 153 189 206 278 366 389 487 582 751 892 1020 1062 1097 1122 1183 1378 1397 1404 1430 1741 2876 2890 2919 2964 2967", "structure_Å": "C1 0.00 0.00 2.21; H2 0.89 -0.54 2.57; H3 -1.12 -0.64 1.51; H4 -0.74 0.02 3.04; N5 0.26 1.37 1.76; C6 0.32 2.30 2.91; H7 -0.64 2.29 3.47; H8 0.51 3.32 2.56; H9 1.13 2.00 3.59; W(s) -0.09 -1.00 0.05; W(s) -1.03 1.74 0.05; W(s) 1.71 1.60 0.09"}}, "run_times": ["a search for a fragment's poses with the learned potential PET-MAD (73 atoms): 294 s on 16 vCPUs (AMD EPYC).", "a search for a step's saddles with the learned potential PET-MAD (73 atoms): 1,270 s on 16 vCPUs (AMD EPYC).", "rev-vdW-DF2 search for a saddle and its ends in our DFT code, with the learned potential PET-MAD choosing the steps (73 atoms): 1,594 s on 16 vCPUs (Intel Xeon).", "rev-vdW-DF2 relaxation of a slab in our DFT code (64 atoms): 78 s on 16 vCPUs (Intel Xeon).", "rev-vdW-DF2 single point on a slab in our DFT code, with a search for lower electronic states, 3 runs (64 to 73 atoms): 35 to 387 s each on 16 vCPUs (AMD EPYC).", "r²SCAN+rVV10 single point on a slab in our DFT code, with a search for lower electronic states, 2 runs (64 to 73 atoms): 196 to 269 s each on 16 vCPUs (Intel Xeon).", "optB88-vdW single point on a slab in our DFT code, with a search for lower electronic states, 2 runs (64 to 73 atoms): 55 to 75 s each on 16 vCPUs (AMD EPYC).", "RPBE single point on a slab in our DFT code, with a search for lower electronic states, 2 runs (64 to 73 atoms): 36 to 68 s each on 16 vCPUs (AMD EPYC, Intel Xeon).", "searches for saddles and their ends with a learned potential, and not DFT (73 atoms): 15 s on one shared H100.", "rev-vdW-DF2 force constants of an adsorbate by finite differences in our DFT code, 2 runs (73 atoms): 609 to 1,032 s each on 16 vCPUs (AMD EPYC, Intel Xeon)."]}